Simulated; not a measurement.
{"formula": "Ca2Ir3Ge4", "space_group": "Cmce", "property": "relaxed structure and formation energy", "method": {"name": "r²SCAN", "program": "dft", "known_error": "On alloys and other crystals with few anions or none in our tests, it missed measured formation enthalpies by 0.05 eV per atom and volumes by 1.5% on average. Its competing phases and elements may have used any of our builds. Put on one zero, their energies agreed within 0.13 meV per atom in nine of ten, but about one magnetic run in fifty ended in another state."}, "notes": ["A learned potential took the relaxation's first steps, and DFT finished it. No distortion of lower symmetry was looked for, except any that an order of spins or orbitals brings, so the crystal may be unstable against one.", "The values with spin–orbit coupling rest on a further run, with no atom moved. All the others leave it out.", "The hull is built from a list of measured and predicted phases of these elements, in the same method. Most of those were relaxed by a learned potential and then loosely by DFT, which in a few left the potential's cell as it was.", "In our tests the cohesive energies of 22 transition metals missed by 0.4 eV per atom on average, and a compound carries its elements' errors in proportion.", "The states at the Fermi level are averaged over about 0.1 eV.", "A label such as Ir1 counts that element's sites, in the structure's order.", "The formation energy is relative to fcc Ca, fcc Ir and diamond Ge.", "Our list of phases has no other structure of this formula, so none was compared."], "structure": {"cell": {"a": 5.674, "b": 15.029, "c": 7.41}, "sites": [["Ca", "8f", 0, 0.1097, 0.4037], ["Ir", "4a", 0, 0, 0], ["Ir", "8e", 0.25, 0.2761, 0.25], ["Ge", "8e", 0.25, 0.4401, 0.25], ["Ge", "8f", 0, 0.185, 0.0275]], "relaxed_in": "r²SCAN", "before_relaxation": {"source": "a calculated one from the Alexandria database", "space_group": "Cmce", "cell": {"a": 5.717, "b": 15.162, "c": 7.468}, "sites": [["Ca", "8f", 0, 0.1096, 0.4027], ["Ir", "4a", 0, 0, 0], ["Ir", "8e", 0.25, 0.2754, 0.25], ["Ge", "8e", 0.25, 0.4393, 0.25], ["Ge", "8f", 0, 0.184, 0.0271]]}}, "values": {"formation_energy_eV_per_atom": -0.615, "energy_above_hull_meV_per_atom": 92, "cohesive_energy_eV_per_atom": 5.18, "band_gap_eV": 0.0, "states_at_fermi_level_per_eV_per_atom": 0.57, "unenhanced_sommerfeld_coefficient_mJ_per_K2_per_mol_of_atoms": 1.35, "density_g_per_cm3": 9.96, "volume_Å3_per_atom": 17.55, "magnetic_order": "none", "formation_energy_with_spin_orbit_eV_per_atom": -0.606, "band_gap_with_spin_orbit_eV": 0.0, "states_at_fermi_level_with_spin_orbit_per_eV_per_atom": 0.52, "dimensions_of_bonding": 3, "is_polar": false, "nearest_neighbours_Å": {"Ir–Ge": 2.47, "Ca–Ge": 3.01}, "neighbours": {"Ca": "8 Ge at 3.01 to 3.22 Å, 7 Ir at 3.09 to 3.42 Å and 3 Ca (1 at 3.59 and 2 at 3.64 Å)", "Ir1": "6 Ge (4 at 2.50 and 2 at 2.79 Å) and 6 Ca (4 at 3.36 and 2 at 3.42 Å)", "Ir2": "5 Ge (1 at 2.47 and 4 at 2.57 Å), 2 Ir at 2.84 Å and 4 Ca (2 at 3.09 and 2 at 3.40 Å)", "Ge1": "3 Ir (1 at 2.47 and 2 at 2.50 Å), 4 Ge (2 at 2.84 and 2 at 3.13 Å) and 4 Ca (2 at 3.03 and 2 at 3.13 Å)", "Ge2": "5 Ir (4 at 2.57 and 1 at 2.79 Å), 4 Ca (1 at 3.01, 2 at 3.10 and 1 at 3.22 Å) and 2 Ge at 3.13 Å"}, "lowest_mixture_of_other_formulas": [{"formula": "CaIr2Ge2", "space_group": "I4/mmm", "share_of_atoms": 0.833, "formation_energy_eV_per_atom": -0.736, "structure_is_from": "the Materials Project"}, {"formula": "CaGe2", "space_group": "R-3m", "share_of_atoms": 0.167, "formation_energy_eV_per_atom": -0.56, "structure_is_from": "the Materials Project"}], "energy_above_that_mixture_meV_per_atom": 92}, "notes_on_the_results": {"notes": ["No lower state came from starting with parallel or opposed spins."]}, "run_times": {"relaxation_and_ground_state": ["The learned potential PET-MAD, first guess at the structure, which DFT may not use (18 atoms): 8 s on 4 vCPUs (AMD EPYC).", "r²SCAN single point, 4 runs (18 atoms): from 18 s to 47 s (both of those: 144 k-points, light settings) on 4 vCPUs, summing to 2.2 min.", "r²SCAN single point, 9 runs: from 8 s (18 atoms, 96 k-points, spin-polarised, light settings) to 1.8 min (36 atoms, 72 k-points, spin-polarised, light settings) on 16 vCPUs, summing to 5.6 min.", "r²SCAN relaxation (18 atoms, 120 k-points, 5 steps): 19 s on 16 vCPUs (Intel Xeon).", "r²SCAN single point with band energies (18 atoms, 160 k-points, bands at 152 k-points): 62 s on 16 vCPUs (Intel Xeon).", "r²SCAN single point with density of states (18 atoms, 72 k-points, 576-point k-mesh for the density of states): 14 s on 16 vCPUs (AMD EPYC).", "r²SCAN+SOC single point with density of states (18 atoms, 72 k-points, 576-point k-mesh for the density of states): 1.7 min on 16 vCPUs (Intel Xeon).", "Together these used 2.5 vCPU-hours."]}}